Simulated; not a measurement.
{"formula": "BaZr4(PO4)6", "space_group": "R-3", "property": "point defect", "of": {"defect": "interstitial Ba"}, "method": {"name": "r²SCAN supercell at one k-point, searched from several starting structures in PBEsol, relaxed in VASP, given its energies by single points in our DFT code, corrected for its size, and set against HSE06's band edges", "program": "VASP 6.6.1 for the supercells' structures, with our DFT code for their energies, our DFT code for the band edges and the permittivity, and pydefect 0.10.1 for the correction", "known_error": "This sort of defect wasn't checked systematically, but donors' levels deeper than 0.1 eV were 0.4 eV from measured ones on average, and anion vacancies' 0.6 eV; formation energies were 0.5 eV off for Schottky and Frenkel pairs, nearly all in halides, and a like calculation of neutral oxygen vacancies was 0.8 eV off. All those tests but the oxygen vacancies' had VASP's energies for the supercells, and not our DFT code's. The cells weren't relaxed again in our DFT code, which would usually change the energies only slightly. A capture's relaxation and emission peak are more sensitive to that."}, "notes": ["Charges from +2 to 0 were calculated, in a supercell of 105 atoms whose images lie 9.5 Å apart. There, at one mean-value k-point, away from Γ, VASP relaxed seven defect structures with PBEsol, and then, with r²SCAN, the best at each charge that the defect held. A relaxation stops, often at its first step in the second functional, once it is predicted to gain under 4 meV more in the first or 8 meV in the second, and that gain is counted. One that runs out of steps may have up to 50 meV left. The size correction (after Kumagai and Oba) uses a static permittivity of 9.3 to 12.1 by axis.", "Only its likeliest places were calculated, so a lower one may have been missed. Only the nearest neighbours are listed, so longer bonds may be left out. HSE06 often makes so wide a gap too narrow, by a few tenths of an eV or, in the widest, by over 2 eV, so levels may lie further from one edge or both than is given, and one just inside the true gap may be missed. The edges' error also passes into the formation energies of charged states, and of those with a shallow or localised carrier.", "The remaining notes are on the crystal's structure and ground state.", "The gap in r²SCAN is typically 20 to 30% too narrow, by our tests."], "caution": "Some of these results are doubtful; see the notes after them.", "values": {"host_band_gap_eV": 6.43, "stable_charges": [2, 1, 0], "further_charges_may_be_stable": true, "transition_levels": [{"charges": "+2/+1", "above_valence_band_eV": 5.52, "below_conduction_band_eV": 0.91}, {"charges": "+1/0", "above_valence_band_eV": null, "below_conduction_band_eV": null}], "formation_energy_with_fermi_level_at_valence_band_top_eV": {"+2": -7.71, "+1": -2.18, "0": null}, "formation_energy_with_fermi_level_in_mid_gap_eV": -1.28, "growth_for_these_energies": {"favours_the_defect": "most", "chemical_potentials_from_elements_at_0_K_eV": {"Ba": -4.38}, "in_equilibrium_with": ["elemental P", "solid BaZr(PO₄)₂ from the Materials Project", "solid ZrO₂ from the Materials Project"]}, "opposite_growth": {"chemical_potentials_from_elements_at_0_K_eV": {"Ba": -7.77}, "in_equilibrium_with": ["O₂ gas at 1000 K and 1 bar", "solid ZrP₂O₇ (structure by analogy)", "solid Zr₂O(PO₄)₂ from the Materials Project"], "adds_to_formation_energy_eV": 3.39}, "unpaired_electrons": {"+2": 0, "+1": 1}, "capture_of_a_carrier": {"charge_before": 1, "captures": "hole", "zero_phonon_line_eV": 5.52, "relaxation_energy_eV": 0.58, "mean_phonon_energy_meV": 101, "huang_rhys_factor": null, "classical_barrier_to_nonradiative_capture_eV": null, "emission_peak_if_radiative_eV": 4.95, "emission_width_at_300_K_eV": 0.58}}, "structure": {"cell": {"a": 8.673, "c": 24.121}, "sites": [["Ba", "3a", 0, 0, 0], ["Zr", "6c", 0, 0, 0.1509], ["Zr", "6c", 0, 0, 0.3522], ["P", "18f", 0.0049, 0.2885, 0.7483], ["O", "18f", -0.0201, 0.1818, 0.8013], ["O", "18f", -0.0047, 0.8129, 0.9073], ["O", "18f", 0.0733, 0.223, 0.7002], ["O", "18f", 0.0573, 0.2194, 0.3989]], "relaxed_in": "r²SCAN", "starting_structure": "a measured one from the Crystallography Open Database"}, "ground_state": {"method": "r²SCAN", "program": "our DFT code", "energy_above_hull_meV_per_atom": 0, "magnetic_order": "none"}, "notes_on_the_results": {"notes": ["Aligned by the mean electrostatic potential, HSE06's valence-band top lies 0.82 eV below r²SCAN's, and its conduction-band bottom 0.37 eV above r²SCAN's, whose gap is 5.24 eV with the supercell's settings. Unless it is said below, a deep level stays put while those edges move, so its depth changes by that edge's shift.", "The formation energies and levels are from single points in our DFT code with r²SCAN, at the same k-point, on the structures that VASP relaxed: the perfect cell's and the defect's at charges of +2, +1 and 0. The elements' energies are our DFT code's too, as the chemical potentials are. The structures, the spins, the orbitals that decide which states count, the band masses and the relaxation that follows a capture are VASP's. So are r²SCAN's own gap and band edges above, and the energy by which the perfect crystal traps a carrier, which therefore compares only roughly with the energies here.", "The level (+1/0) isn't given: a further electron may well be held like the one before it, but this method can't show how deeply. It isn't known whether the defect can turn negative.", "At a charge of +2, it has 7 O at 2.81 to 3.35 Å. At a charge of +1, with one unpaired electron and 68% of the atoms' spin on two Zr, it has 6 O at 2.80 to 2.85 Å.", "From its element at 0 K, whatever else that would form, it costs 4.38 eV less.", "At a charge of +1 the defect can capture a hole from the valence-band top, which frees 5.52 eV. The atoms then move, by 1.6 amu^½ Å in mass-weighted distance, and give 0.58 eV to phonons, so the emission peaks at 4.95 eV. Of that relaxation, 0.37 eV is the correction for the cell's size, mostly for the ions' polarisation beyond it. The motion and its forces are only those within the cell. By the forces that set off that motion, the phonons' mean energy is 101 meV. That makes the band 0.57 eV wide at half its height in the cold, and 0.58 eV at 300 K. The classical barrier to capture and the Huang–Rhys factor are too sensitive to the small forces that were left on the initial structure to be given. Any error in HSE06's gap passes into these energies. Stiff modes rule the phonons' mean energy, so a Huang–Rhys factor made from it would be a lower bound. The hole is taken from its band's edge, though by this method it first traps itself in this crystal, by 1.08 eV, which would lower the zero-phonon line by as much. In our tests in GaN, this method's emission peaks were 0.15 to 0.9 eV too low.", "These further numbers aren't settled. By r²SCAN's own states, at +2, +1 and 0, (+1/0) lies 0.34 eV inside the conduction band. A carrier in a wide orbital is counted from its band edge there, and moves with it from r²SCAN to HSE06. The energy of so spread an electron depends on the cell. At its one k-point, the perfect crystal's lowest empty level lies 0.00 eV above the conduction-band bottom.", "These numbers aren't settled, and are only for information. With the Fermi level at the valence-band top, the formation energy came out at 4.03 eV or less at a charge of 0. A bound isn't a run's energy, but that of the next charge with a weakly bound carrier added.", "O₂ is taken as no richer than at 1000 K and 1 bar, and all else is at 0 K. With the Fermi level less than 3.85 eV above the valence-band top its energy is below zero, so it would form until it had pushed the Fermi level back."]}, "run_times": {"this_property": ["Our DFT code, r²SCAN single point (35 atoms, 25 k-points): 15 s on 4 vCPUs (AMD EPYC).", "Our DFT code, HSE06 single point with band energies (35 atoms, 16 k-points, bands at 2 k-points): 2.0 min on 16 vCPUs (AMD EPYC).", "Our DFT code, r²SCAN single point with band energies (35 atoms, 50 k-points, bands at 4 k-points): 12 s on 16 vCPUs (AMD EPYC).", "Our DFT code, r²SCAN DFPT Γ-point phonons, permittivity and Born charges with their ground state (35 atoms, 25 k-points, further k-points of its own for the field's response): 83 s on 16 vCPUs (AMD EPYC).", "pydefect, finite-size charge corrections, 9 runs: 3 to 5 s each on 4 vCPUs (Intel Xeon), summing to 35 s.", "Our DFT code, r²SCAN single point, 4 runs (1 k-point): from 44 s (106 atoms, charged cell) to 2.0 min (106 atoms, spin-polarised, charged cell) on 4 vCPUs (Intel Xeon), summing to 4.6 min.", "Its runs, timed or not, include those on the perfect crystal, and any on an element, but not those behind its hull of competing phases."]}}